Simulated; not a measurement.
{"material": "amorphous Si₀.₇Ho₀.₃O₁.₈₅ on GaN", "family": "amorphous insulators on GaN and silicon carbide", "design": {"channel": "GaN", "host": "Si", "guest": "Ho", "share": 0.3, "nitrogen": 0}, "what": "one periodic stack of amorphous Si₀.₇Ho₀.₃O₁.₈₅ and GaN(0001), with two interfaces", "formula": "Ga120Ho12H18N120O83Si28", "method": "Quenched from the melt with the learned potential PET-MAD, and partly relaxed in r²SCAN (our DFT code) with the channel's inner planes held. The barriers use this stack's line-up, HSE06 edges for the channel, and dielectric-dependent PBE0 edges for the vibrating glass. The channel is two mirrored halves, whose backs are capped with hydrogen and face each other across a gap.", "check_against_measurements": {"summary": "Barriers for holes were compared with 18 photoemission values from three groups, mostly of simple oxides on GaN. A change of insulator within one group's values was 0.63 eV off, against 1.03 eV for predicting no change, but among the metal oxides alone it was hardly better than predicting no change. Barriers for electrons failed the same check (1.6 eV off, no better than no change), and oxynitrides, the interface's own dipole and the other properties are unchecked.", "properties": {"barrier for holes": {"bar": "missed, with an error in a change of 0.63 eV, where 0.5 was allowed and predicting no change gives 1.03", "least_change_taken_as_resolved": "0.65 eV"}}, "failed": {"barrier for electrons": "an error in a change of 1.63 eV, against a bar of 0.50 and 1.60 for predicting no change"}}, "known_limit": "Against 12 measured cases on GaN and SiC, ten of this method's conduction edges were within about 0.8 eV, as often high as low. MgO's was about 3 eV too low, and that of an oxide of Al and Ti 1.5 eV too high. So a change in the barrier for electrons between insulators was no better than predicting none. Where our DFT code holds a lanthanide's 4f shell in the core, it uses pslibrary's PAW files with an added f projector. That projector was set by agreement with VASP, so a repeat in VASP isn't wholly independent.", "caveats": ["The learned potential treated Ho as Y. DFT has Ho with its 4f shell in the core, so the edges leave out any 4f levels.", "By our own rule, a cell is partly crystallised if its cations' strongest Bragg peak is over half a perfect crystal's. Glassy ones have 0.15 to 0.4 of it, and some lie between.", "The hybrid's gaps of these glasses can miss those of real films by about 2 eV either way. Silica's is 9.9 eV against a measured 8.9 (Afanas'ev and Stesmans, 2000), and MgO's barriers on GaN are 2.3 eV for holes and 0.1 for electrons, against a measured 1.2 and 2.8 (Supardan and colleagues, 2019)."], "against_photoemission": "This very pair wasn't compared. In the check's SiO₂ on GaN, the barrier for holes is within 0.1 eV of the median of 2 series of measurements (whose values span 1.2 eV). This design may miss by another amount.", "quench_ps": 13.8, "partly_crystallised": false, "strongest_bragg_peak_of_the_cations": 0.194, "barriers_ev": {"electrons": 4.083, "holes": 0.792}, "r2scan_gap_at_one_k_point_ev": 1.558, "largest_force_left_ev_angstrom": 0.342, "structure_from_learned_potential": {"lattice_angstrom": [[9.567, 5.524, 0.0], [-9.567, 5.524, 0.0], [0.0, 0.0, 47.656]], "sites_fractional": [["Ga", 0.006, 0.4988, 0.5915], ["Ga", 0.1647, 0.8357, 0.5913], ["Ga", 0.0069, 0.0098, 0.5882], ["Ga", 0.1729, 0.3374, 0.5895], ["Ga", 0.3427, 0.6747, 0.5907], ["Ga", 0.3432, 0.1756, 0.5881], ["Ga", 0.5036, 0.5045, 0.5855], ["Ga", 0.6732, 0.8342, 0.5881], ["Ga", 0.5017, 0.0067, 0.5898], ["Ga", 0.6736, 0.3382, 0.5828], ["Ga", 0.8367, 0.6657, 0.5889], ["Ga", 0.8296, 0.1598, 0.5889], ["N", 0.1723, 0.6711, 0.578], ["N", 0.3321, 0.0006, 0.5768], ["N", 0.1759, 0.1725, 0.5748], ["N", 0.3355, 0.5077, 0.5754], ["N", 0.5059, 0.8402, 0.5764], ["N", 0.5037, 0.3369, 0.5723], ["N", 0.6737, 0.6692, 0.5742], ["N", 0.8367, 0.9992, 0.5744], ["N", 0.6678, 0.1664, 0.5742], ["N", 0.8458, 0.5051, 0.5742], ["N", 0.0025, 0.8385, 0.5762], ["N", 0.9998, 0.3291, 0.5767], ["Ga", 0.1674, 0.6673, 0.5357], ["Ga", 0.3328, 0.9997, 0.535], ["Ga", 0.168, 0.1676, 0.5342], ["Ga", 0.3328, 0.5011, 0.5344], ["Ga", 0.5005, 0.8341, 0.5349], ["Ga", 0.4994, 0.3332, 0.5327], ["Ga", 0.6684, 0.6673, 0.5338], ["Ga", 0.8338, 0.9998, 0.534], ["Ga", 0.6667, 0.1653, 0.5336], ["Ga", 0.8365, 0.502, 0.5338], ["Ga", 0.0006, 0.8342, 0.5349], ["Ga", 0.9996, 0.3328, 0.5352], ["N", 0.0, 0.5, 0.5208], ["N", 0.1667, 0.8333, 0.5208], ["N", 0.0, 0.0, 0.5208], ["N", 0.1667, 0.3333, 0.5208], ["N", 0.3333, 0.6667, 0.5208], ["N", 0.3333, 0.1667, 0.5208], ["N", 0.5, 0.5, 0.5208], ["N", 0.6667, 0.8333, 0.5208], ["N", 0.5, 0.0, 0.5208], ["N", 0.6667, 0.3333, 0.5208], ["N", 0.8333, 0.6667, 0.5208], ["N", 0.8333, 0.1667, 0.5208], ["Ga", 0.0, 0.5, 0.4798], ["Ga", 0.1667, 0.8333, 0.4798], ["Ga", 0.0, 0.0, 0.4798], ["Ga", 0.1667, 0.3333, 0.4798], ["Ga", 0.3333, 0.6667, 0.4798], ["Ga", 0.3333, 0.1667, 0.4798], ["Ga", 0.5, 0.5, 0.4798], ["Ga", 0.6667, 0.8333, 0.4798], ["Ga", 0.5, 0.0, 0.4798], ["Ga", 0.6667, 0.3333, 0.4798], ["Ga", 0.8333, 0.6667, 0.4798], ["Ga", 0.8333, 0.1667, 0.4798], ["N", 0.1667, 0.6667, 0.4663], ["N", 0.3333, 1.0, 0.4663], ["N", 0.1667, 0.1667, 0.4663], ["N", 0.3333, 0.5, 0.4663], ["N", 0.5, 0.8333, 0.4663], ["N", 0.5, 0.3333, 0.4663], ["N", 0.6667, 0.6667, 0.4663], ["N", 0.8333, 1.0, 0.4663], ["N", 0.6667, 0.1667, 0.4663], ["N", 0.8333, 0.5, 0.4663], ["N", 0.0, 0.8333, 0.4663], ["N", 1.0, 0.3333, 0.4663], ["Ga", 0.1667, 0.6667, 0.4253], ["Ga", 0.3333, 1.0, 0.4253], ["Ga", 0.1667, 0.1667, 0.4253], ["Ga", 0.3333, 0.5, 0.4253], ["Ga", 0.5, 0.8333, 0.4253], ["Ga", 0.5, 0.3333, 0.4253], ["Ga", 0.6667, 0.6667, 0.4253], ["Ga", 0.8333, 1.0, 0.4253], ["Ga", 0.6667, 0.1667, 0.4253], ["Ga", 0.8333, 0.5, 0.4253], ["Ga", 0.0, 0.8333, 0.4253], ["Ga", 1.0, 0.3333, 0.4253], ["N", 0.0, 0.5, 0.4118], ["N", 0.1667, 0.8333, 0.4118], ["N", 0.0, 0.0, 0.4118], ["N", 0.1667, 0.3333, 0.4118], ["N", 0.3333, 0.6667, 0.4118], ["N", 0.3333, 0.1667, 0.4118], ["N", 0.5, 0.5, 0.4118], ["N", 0.6667, 0.8333, 0.4118], ["N", 0.5, 0.0, 0.4118], ["N", 0.6667, 0.3333, 0.4118], ["N", 0.8333, 0.6667, 0.4118], ["N", 0.8333, 0.1667, 0.4118], ["Ga", 0.0, 0.5, 0.3708], ["Ga", 0.1667, 0.8333, 0.3708], ["Ga", 0.0, 0.0, 0.3708], ["Ga", 0.1667, 0.3333, 0.3708], ["Ga", 0.3333, 0.6667, 0.3708], ["Ga", 0.3333, 0.1667, 0.3708], ["Ga", 0.5, 0.5, 0.3708], ["Ga", 0.6667, 0.8333, 0.3708], ["Ga", 0.5, 0.0, 0.3708], ["Ga", 0.6667, 0.3333, 0.3708], ["Ga", 0.8333, 0.6667, 0.3708], ["Ga", 0.8333, 0.1667, 0.3708], ["N", 0.1667, 0.6667, 0.3573], ["N", 0.3333, 1.0, 0.3573], ["N", 0.1667, 0.1667, 0.3573], ["N", 0.3333, 0.5, 0.3573], ["N", 0.5, 0.8333, 0.3573], ["N", 0.5, 0.3333, 0.3573], ["N", 0.6667, 0.6667, 0.3573], ["N", 0.8333, 1.0, 0.3573], ["N", 0.6667, 0.1667, 0.3573], ["N", 0.8333, 0.5, 0.3573], ["N", 0.0, 0.8333, 0.3573], ["N", 1.0, 0.3333, 0.3573], ["H", 0.3333, 1.0, 0.3359], ["H", 0.1667, 0.1667, 0.3359], ["H", 0.3333, 0.5, 0.3359], ["H", 0.5, 0.8333, 0.3359], ["H", 0.6667, 0.6667, 0.3359], ["H", 0.6667, 0.1667, 0.3359], ["H", 0.8333, 0.5, 0.3359], ["H", 0.0, 0.8333, 0.3359], ["H", 1.0, 0.3333, 0.3359], ["Ga", 0.9976, 0.4954, 0.9993], ["Ga", 0.1504, 0.8228, 0.9993], ["Ga", 0.9961, 0.9961, 0.0002], ["Ga", 0.1614, 0.326, 0.9991], ["Ga", 0.3284, 0.6588, 0.9983], ["Ga", 0.3375, 0.1707, 0.9982], ["Ga", 0.516, 0.507, 0.0013], ["Ga", 0.6677, 0.8359, 0.0019], ["Ga", 0.5102, 0.004, 0.0008], ["Ga", 0.6653, 0.3335, 0.0027], ["Ga", 0.8187, 0.6592, 0.0025], ["Ga", 0.8127, 0.1563, 0.0015], ["N", 0.1667, 0.6637, 0.0123], ["N", 0.3305, 0.9955, 0.0094], ["N", 0.1675, 0.1637, 0.0122], ["N", 0.3354, 0.4961, 0.0107], ["N", 0.4925, 0.8264, 0.0121], ["N", 0.4978, 0.3344, 0.0144], ["N", 0.6643, 0.6725, 0.0179], ["N", 0.8346, 0.0037, 0.0139], ["N", 0.662, 0.1699, 0.0175], ["N", 0.835, 0.5008, 0.0133], ["N", 0.9896, 0.8292, 0.0148], ["N", 0.9919, 0.3236, 0.0127], ["Ga", 0.167, 0.6664, 0.054], ["Ga", 0.333, 0.9997, 0.0532], ["Ga", 0.1671, 0.1665, 0.0539], ["Ga", 0.3341, 0.4998, 0.0537], ["Ga", 0.4987, 0.8317, 0.0542], ["Ga", 0.4994, 0.3333, 0.055], ["Ga", 0.6667, 0.6674, 0.0569], ["Ga", 0.8343, 0.0008, 0.0549], ["Ga", 0.6668, 0.1672, 0.0567], ["Ga", 0.8342, 0.5003, 0.0547], ["Ga", 0.9985, 0.8331, 0.0551], ["Ga", 0.9986, 0.3316, 0.054], ["N", 0.0, 0.5, 0.0679], ["N", 0.1667, 0.8333, 0.0679], ["N", 0.0, 0.0, 0.0679], ["N", 0.1667, 0.3333, 0.0679], ["N", 0.3333, 0.6667, 0.0679], ["N", 0.3333, 0.1667, 0.0679], ["N", 0.5, 0.5, 0.0679], ["N", 0.6667, 0.8333, 0.0679], ["N", 0.5, 0.0, 0.0679], ["N", 0.6667, 0.3333, 0.0679], ["N", 0.8333, 0.6667, 0.0679], ["N", 0.8333, 0.1667, 0.0679], ["Ga", 0.0, 0.5, 0.109], ["Ga", 0.1667, 0.8333, 0.109], ["Ga", 0.0, 0.0, 0.109], ["Ga", 0.1667, 0.3333, 0.109], ["Ga", 0.3333, 0.6667, 0.109], ["Ga", 0.3333, 0.1667, 0.109], ["Ga", 0.5, 0.5, 0.109], ["Ga", 0.6667, 0.8333, 0.109], ["Ga", 0.5, 0.0, 0.109], ["Ga", 0.6667, 0.3333, 0.109], ["Ga", 0.8333, 0.6667, 0.109], ["Ga", 0.8333, 0.1667, 0.109], ["N", 0.1667, 0.6667, 0.1224], ["N", 0.3333, 1.0, 0.1224], ["N", 0.1667, 0.1667, 0.1224], ["N", 0.3333, 0.5, 0.1224], ["N", 0.5, 0.8333, 0.1224], ["N", 0.5, 0.3333, 0.1224], ["N", 0.6667, 0.6667, 0.1224], ["N", 0.8333, 1.0, 0.1224], ["N", 0.6667, 0.1667, 0.1224], ["N", 0.8333, 0.5, 0.1224], ["N", 0.0, 0.8333, 0.1224], ["N", 1.0, 0.3333, 0.1224], ["Ga", 0.1667, 0.6667, 0.1635], ["Ga", 0.3333, 1.0, 0.1635], ["Ga", 0.1667, 0.1667, 0.1635], ["Ga", 0.3333, 0.5, 0.1635], ["Ga", 0.5, 0.8333, 0.1635], ["Ga", 0.5, 0.3333, 0.1635], ["Ga", 0.6667, 0.6667, 0.1635], ["Ga", 0.8333, 1.0, 0.1635], ["Ga", 0.6667, 0.1667, 0.1635], ["Ga", 0.8333, 0.5, 0.1635], ["Ga", 0.0, 0.8333, 0.1635], ["Ga", 1.0, 0.3333, 0.1635], ["N", 0.0, 0.5, 0.1769], ["N", 0.1667, 0.8333, 0.1769], ["N", 0.0, 0.0, 0.1769], ["N", 0.1667, 0.3333, 0.1769], ["N", 0.3333, 0.6667, 0.1769], ["N", 0.3333, 0.1667, 0.1769], ["N", 0.5, 0.5, 0.1769], ["N", 0.6667, 0.8333, 0.1769], ["N", 0.5, 0.0, 0.1769], ["N", 0.6667, 0.3333, 0.1769], ["N", 0.8333, 0.6667, 0.1769], ["N", 0.8333, 0.1667, 0.1769], ["Ga", 0.0, 0.5, 0.218], ["Ga", 0.1667, 0.8333, 0.218], ["Ga", 0.0, 0.0, 0.218], ["Ga", 0.1667, 0.3333, 0.218], ["Ga", 0.3333, 0.6667, 0.218], ["Ga", 0.3333, 0.1667, 0.218], ["Ga", 0.5, 0.5, 0.218], ["Ga", 0.6667, 0.8333, 0.218], ["Ga", 0.5, 0.0, 0.218], ["Ga", 0.6667, 0.3333, 0.218], ["Ga", 0.8333, 0.6667, 0.218], ["Ga", 0.8333, 0.1667, 0.218], ["N", 0.1667, 0.6667, 0.2314], ["N", 0.3333, 1.0, 0.2314], ["N", 0.1667, 0.1667, 0.2314], ["N", 0.3333, 0.5, 0.2314], ["N", 0.5, 0.8333, 0.2314], ["N", 0.5, 0.3333, 0.2314], ["N", 0.6667, 0.6667, 0.2314], ["N", 0.8333, 1.0, 0.2314], ["N", 0.6667, 0.1667, 0.2314], ["N", 0.8333, 0.5, 0.2314], ["N", 0.0, 0.8333, 0.2314], ["N", 1.0, 0.3333, 0.2314], ["H", 0.3333, 1.0, 0.2528], ["H", 0.1667, 0.1667, 0.2528], ["H", 0.3333, 0.5, 0.2528], ["H", 0.5, 0.8333, 0.2528], ["H", 0.6667, 0.6667, 0.2528], ["H", 0.6667, 0.1667, 0.2528], ["H", 0.8333, 0.5, 0.2528], ["H", 0.0, 0.8333, 0.2528], ["H", 1.0, 0.3333, 0.2528], ["O", 0.7625, 0.0874, 0.6244], ["O", 0.5243, 0.656, 0.671], ["O", 0.2893, 0.842, 0.687], ["Si", 0.2727, 0.8336, 0.721], ["O", 0.0888, 0.4114, 0.9136], ["O", 0.4849, 0.8459, 0.9392], ["Si", 0.5348, 0.3641, 0.6333], ["Si", 0.5215, 0.2388, 0.9447], ["O", 0.7022, 0.1975, 0.6667], ["Si", 0.1163, 0.1967, 0.6457], ["Si", 0.8187, 0.405, 0.7228], ["O", 0.9901, 0.0929, 0.9016], ["Ho", 0.1752, 0.1598, 0.9278], ["Ho", 0.9431, 0.9661, 0.7449], ["O", 0.1552, 0.3231, 0.9594], ["O", 0.6828, 0.0111, 0.7575], ["O", 0.095, 0.9928, 0.7999], ["Si", 0.688, 0.6946, 0.9487], ["Si", 0.657, 0.8981, 0.7821], ["Si", 0.0522, 0.6864, 0.8155], ["O", 0.3974, 0.2111, 0.6266], ["O", 0.6654, 0.9765, 0.8118], ["O", 0.2799, 0.974, 0.7338], ["Ho", 0.8094, 0.443, 0.8416], ["O", 0.8954, 0.667, 0.8206], ["Si", 0.3525, 0.1076, 0.8707], ["O", 0.2965, 0.5977, 0.9532], ["O", 0.6765, 0.4007, 0.7136], ["O", 0.0196, 0.4867, 0.6297], ["O", 0.0762, 0.6882, 0.8908], ["O", 0.6683, 0.3543, 0.6208], ["Si", 0.0781, 0.2527, 0.8333], ["O", 0.4988, 0.6625, 0.7246], ["Ho", 0.2396, 0.3303, 0.7701], ["O", 0.7409, 0.2244, 0.7909], ["O", 0.8658, 0.011, 0.707], ["O", 0.5383, 0.1466, 0.7524], ["O", 0.3786, 0.7032, 0.6314], ["O", 0.0565, 0.1966, 0.7459], ["O", 0.5981, 0.9171, 0.6623], ["O", 0.5144, 0.489, 0.6229], ["O", 0.4902, 0.0809, 0.9378], ["O", 0.6598, 0.567, 0.9708], ["O", 0.022, 0.4716, 0.9628], ["O", 0.1752, 0.8373, 0.8265], ["Si", 0.5938, 0.0139, 0.9395], ["Si", 0.7765, 0.1436, 0.8161], ["Ho", 0.1568, 0.5572, 0.8761], ["O", 0.2012, 0.1496, 0.6656], ["O", 0.8285, 0.9446, 0.8581], ["O", 0.6529, 0.0438, 0.9726], ["Si", 0.9793, 0.0134, 0.8725], ["O", 0.2856, 0.9443, 0.8808], ["Ho", 0.9717, 0.2387, 0.7088], ["O", 0.8826, 0.5144, 0.7481], ["O", 0.9607, 0.7862, 0.7502], ["O", 0.7156, 0.0748, 0.9176], ["O", 0.9971, 0.2027, 0.6651], ["O", 0.2885, 0.1771, 0.8917], ["O", 0.8642, 0.6528, 0.6265], ["O", 0.7667, 0.2154, 0.8444], ["Si", 0.5325, 0.7604, 0.6467], ["Si", 0.425, 0.6886, 0.9277], ["O", 0.0523, 0.336, 0.8588], ["O", 0.3407, 0.0148, 0.7877], ["Si", 0.1339, 0.4508, 0.9455], ["O", 0.5985, 0.4053, 0.6649], ["O", 0.4465, 0.4267, 0.7037], ["O", 0.1122, 0.9137, 0.9207], ["O", 0.6639, 0.7965, 0.6263], ["Ho", 0.3126, 0.0405, 0.6626], ["O", 0.5461, 0.6437, 0.9306], ["Si", 0.4275, 0.5618, 0.6974], ["O", 0.2089, 0.3421, 0.8141], ["Si", 0.5302, 0.3445, 0.6962], ["O", 0.0114, 0.0592, 0.6253], ["O", 0.6476, 0.4521, 0.8638], ["O", 0.3166, 0.1035, 0.8375], ["Si", 0.6276, 0.3398, 0.8874], ["O", 0.1217, 0.698, 0.7277], ["O", 0.5149, 0.7544, 0.7773], ["Ho", 0.8961, 0.8709, 0.8202], ["O", 0.1988, 0.3358, 0.627], ["O", 0.2865, 0.5357, 0.7586], ["O", 0.7172, 0.8305, 0.9662], ["O", 0.7918, 0.8769, 0.7815], ["O", 0.794, 0.2551, 0.736], ["Si", 0.3733, 0.0936, 0.7573], ["O", 0.5199, 0.1833, 0.8752], ["Si", 0.6391, 0.0687, 0.646], ["Si", 0.6823, 0.1567, 0.7598], ["O", 0.8406, 0.741, 0.9344], ["O", 0.9979, 0.6446, 0.6694], ["O", 0.0766, 0.6716, 0.7826], ["O", 0.3826, 0.8064, 0.7384], ["O", 0.6506, 0.3042, 0.9659], ["O", 0.0283, 0.9861, 0.9619], ["O", 0.3711, 0.2128, 0.9591], ["Si", 1.0, 0.8399, 0.9459], ["O", 0.3453, 0.2206, 0.7582], ["O", 0.7873, 0.3624, 0.8885], ["O", 0.3536, 0.6519, 0.898], ["O", 0.0472, 0.7539, 0.9662], ["O", 0.9554, 0.8563, 0.6658], ["O", 0.0453, 0.5632, 0.8353], ["Si", 0.1235, 0.8483, 0.8893], ["O", 0.4944, 0.0271, 0.629], ["O", 0.4402, 0.1806, 0.6943], ["O", 0.0209, 0.8888, 0.8714], ["O", 0.935, 0.1705, 0.813], ["O", 0.0829, 0.1226, 0.8488], ["O", 0.5645, 0.3439, 0.9182], ["Ho", 0.1844, 0.6241, 0.6639], ["Si", 0.2319, 0.9931, 0.8124], ["Si", 0.4118, 0.6844, 0.7499], ["O", 0.2675, 0.5223, 0.691], ["Ho", 0.8451, 0.9657, 0.6618], ["O", 0.1447, 0.8395, 0.6313], ["Si", 0.0098, 0.6742, 0.7522], ["Ho", 0.8613, 0.2103, 0.8876], ["O", 0.9232, 0.4168, 0.6978], ["Si", 0.988, 0.754, 0.6484], ["Ho", 0.8297, 0.4265, 0.6554]]}, "structure_after_r2scan": {"lattice_angstrom": [[9.567, 5.524, 0.0], [-9.567, 5.524, 0.0], [0.0, 0.0, 47.656]], "sites_fractional": [["Ga", 0.0018, 0.4964, 0.5912], ["Ga", 0.1644, 0.8333, 0.5907], ["Ga", 0.0068, 0.0118, 0.5885], ["Ga", 0.1697, 0.3374, 0.5896], ["Ga", 0.3417, 0.6738, 0.5899], ["Ga", 0.3408, 0.1722, 0.5887], ["Ga", 0.5019, 0.5018, 0.5862], ["Ga", 0.6709, 0.8333, 0.5876], ["Ga", 0.5021, 0.0066, 0.5895], ["Ga", 0.6718, 0.3381, 0.584], ["Ga", 0.8364, 0.6697, 0.5889], ["Ga", 0.8279, 0.1589, 0.5889], ["N", 0.1704, 0.6683, 0.5776], ["N", 0.3314, 0.9993, 0.5766], ["N", 0.1758, 0.1739, 0.5753], ["N", 0.3347, 0.5059, 0.5755], ["N", 0.505, 0.8398, 0.5759], ["N", 0.5017, 0.3343, 0.5729], ["N", 0.6706, 0.6672, 0.5743], ["N", 0.8359, 0.9986, 0.5745], ["N", 0.6679, 0.168, 0.5742], ["N", 0.8425, 0.5065, 0.5749], ["N", 0.0038, 0.8406, 0.5761], ["N", 0.9972, 0.3283, 0.5763], ["Ga", 0.167, 0.6667, 0.5355], ["Ga", 0.3328, 0.9997, 0.5351], ["Ga", 0.1683, 0.168, 0.5345], ["Ga", 0.3328, 0.5008, 0.5345], ["Ga", 0.5005, 0.8343, 0.5347], ["Ga", 0.4993, 0.3329, 0.5331], ["Ga", 0.6678, 0.6668, 0.5339], ["Ga", 0.8338, 0.9999, 0.5341], ["Ga", 0.6668, 0.1659, 0.5338], ["Ga", 0.8359, 0.502, 0.5342], ["Ga", 0.0007, 0.8347, 0.5349], ["Ga", 0.9992, 0.3326, 0.5351], ["N", 0.0, 0.5, 0.5208], ["N", 0.1667, 0.8333, 0.5208], ["N", 0.0, 0.0, 0.5208], ["N", 0.1667, 0.3333, 0.5208], ["N", 0.3333, 0.6667, 0.5208], ["N", 0.3333, 0.1667, 0.5208], ["N", 0.5, 0.5, 0.5208], ["N", 0.6667, 0.8333, 0.5208], ["N", 0.5, 0.0, 0.5208], ["N", 0.6667, 0.3333, 0.5208], ["N", 0.8333, 0.6667, 0.5208], ["N", 0.8333, 0.1667, 0.5208], ["Ga", 0.0, 0.5, 0.4798], ["Ga", 0.1667, 0.8333, 0.4798], ["Ga", 0.0, 0.0, 0.4798], ["Ga", 0.1667, 0.3333, 0.4798], ["Ga", 0.3333, 0.6667, 0.4798], ["Ga", 0.3333, 0.1667, 0.4798], ["Ga", 0.5, 0.5, 0.4798], ["Ga", 0.6667, 0.8333, 0.4798], ["Ga", 0.5, 0.0, 0.4798], ["Ga", 0.6667, 0.3333, 0.4798], ["Ga", 0.8333, 0.6667, 0.4798], ["Ga", 0.8333, 0.1667, 0.4798], ["N", 0.1667, 0.6667, 0.4663], ["N", 0.3333, 1.0, 0.4663], ["N", 0.1667, 0.1667, 0.4663], ["N", 0.3333, 0.5, 0.4663], ["N", 0.5, 0.8333, 0.4663], ["N", 0.5, 0.3333, 0.4663], ["N", 0.6667, 0.6667, 0.4663], ["N", 0.8333, 1.0, 0.4663], ["N", 0.6667, 0.1667, 0.4663], ["N", 0.8333, 0.5, 0.4663], ["N", 0.0, 0.8333, 0.4663], ["N", 1.0, 0.3333, 0.4663], ["Ga", 0.1667, 0.6667, 0.4253], ["Ga", 0.3333, 1.0, 0.4253], ["Ga", 0.1667, 0.1667, 0.4253], ["Ga", 0.3333, 0.5, 0.4253], ["Ga", 0.5, 0.8333, 0.4253], ["Ga", 0.5, 0.3333, 0.4253], ["Ga", 0.6667, 0.6667, 0.4253], ["Ga", 0.8333, 1.0, 0.4253], ["Ga", 0.6667, 0.1667, 0.4253], ["Ga", 0.8333, 0.5, 0.4253], ["Ga", 0.0, 0.8333, 0.4253], ["Ga", 1.0, 0.3333, 0.4253], ["N", 0.0, 0.5, 0.4118], ["N", 0.1667, 0.8333, 0.4118], ["N", 0.0, 0.0, 0.4118], ["N", 0.1667, 0.3333, 0.4118], ["N", 0.3333, 0.6667, 0.4118], ["N", 0.3333, 0.1667, 0.4118], ["N", 0.5, 0.5, 0.4118], ["N", 0.6667, 0.8333, 0.4118], ["N", 0.5, 0.0, 0.4118], ["N", 0.6667, 0.3333, 0.4118], ["N", 0.8333, 0.6667, 0.4118], ["N", 0.8333, 0.1667, 0.4118], ["Ga", 0.0, 0.5, 0.3708], ["Ga", 0.1667, 0.8333, 0.3708], ["Ga", 0.0, 0.0, 0.3708], ["Ga", 0.1667, 0.3333, 0.3708], ["Ga", 0.3333, 0.6667, 0.3708], ["Ga", 0.3333, 0.1667, 0.3708], ["Ga", 0.5, 0.5, 0.3708], ["Ga", 0.6667, 0.8333, 0.3708], ["Ga", 0.5, 0.0, 0.3708], ["Ga", 0.6667, 0.3333, 0.3708], ["Ga", 0.8333, 0.6667, 0.3708], ["Ga", 0.8333, 0.1667, 0.3708], ["N", 0.1667, 0.6667, 0.3573], ["N", 0.3333, 1.0, 0.3573], ["N", 0.1667, 0.1667, 0.3573], ["N", 0.3333, 0.5, 0.3573], ["N", 0.5, 0.8333, 0.3573], ["N", 0.5, 0.3333, 0.3573], ["N", 0.6667, 0.6667, 0.3573], ["N", 0.8333, 1.0, 0.3573], ["N", 0.6667, 0.1667, 0.3573], ["N", 0.8333, 0.5, 0.3573], ["N", 0.0, 0.8333, 0.3573], ["N", 1.0, 0.3333, 0.3573], ["H", 0.3333, 1.0, 0.3359], ["H", 0.1667, 0.1667, 0.3359], ["H", 0.3333, 0.5, 0.3359], ["H", 0.5, 0.8333, 0.3359], ["H", 0.6667, 0.6667, 0.3359], ["H", 0.6667, 0.1667, 0.3359], ["H", 0.8333, 0.5, 0.3359], ["H", 0.0, 0.8333, 0.3359], ["H", 1.0, 0.3333, 0.3359], ["Ga", 0.9938, 0.4908, 0.9987], ["Ga", 0.1478, 0.823, 0.0003], ["Ga", 0.9945, 0.9973, 0.0007], ["Ga", 0.1593, 0.3251, 0.9987], ["Ga", 0.3271, 0.6586, 0.9978], ["Ga", 0.3352, 0.1711, 0.9974], ["Ga", 0.5084, 0.5029, 0.9994], ["Ga", 0.6643, 0.8295, 0.001], ["Ga", 0.5079, 0.0016, 0.0004], ["Ga", 0.6608, 0.333, 0.002], ["Ga", 0.843, 0.6695, 0.0023], ["Ga", 0.8092, 0.154, 0.0008], ["N", 0.1632, 0.6627, 0.0116], ["N", 0.3292, 0.9946, 0.009], ["N", 0.1655, 0.1636, 0.0121], ["N", 0.3311, 0.4958, 0.0111], ["N", 0.4915, 0.8245, 0.0126], ["N", 0.494, 0.3332, 0.0144], ["N", 0.6736, 0.6675, 0.0149], ["N", 0.8292, 0.9997, 0.0134], ["N", 0.6601, 0.1696, 0.0171], ["N", 0.8339, 0.4984, 0.0133], ["N", 0.9995, 0.8399, 0.0171], ["N", 0.9896, 0.3211, 0.0127], ["Ga", 0.1668, 0.6661, 0.0538], ["Ga", 0.333, 0.0001, 0.0531], ["Ga", 0.1671, 0.1665, 0.0536], ["Ga", 0.3335, 0.4995, 0.0534], ["Ga", 0.4984, 0.8316, 0.0541], ["Ga", 0.4989, 0.3334, 0.0546], ["Ga", 0.6677, 0.6666, 0.055], ["Ga", 0.8333, 0.0003, 0.0545], ["Ga", 0.6667, 0.1676, 0.0563], ["Ga", 0.8335, 0.4995, 0.0545], ["Ga", 0.9998, 0.8344, 0.0564], ["Ga", 0.9983, 0.3311, 0.0538], ["N", 0.0, 0.5, 0.0679], ["N", 0.1667, 0.8333, 0.0679], ["N", 0.0, 0.0, 0.0679], ["N", 0.1667, 0.3333, 0.0679], ["N", 0.3333, 0.6667, 0.0679], ["N", 0.3333, 0.1667, 0.0679], ["N", 0.5, 0.5, 0.0679], ["N", 0.6667, 0.8333, 0.0679], ["N", 0.5, 0.0, 0.0679], ["N", 0.6667, 0.3333, 0.0679], ["N", 0.8333, 0.6667, 0.0679], ["N", 0.8333, 0.1667, 0.0679], ["Ga", 0.0, 0.5, 0.109], ["Ga", 0.1667, 0.8333, 0.109], ["Ga", 0.0, 0.0, 0.109], ["Ga", 0.1667, 0.3333, 0.109], ["Ga", 0.3333, 0.6667, 0.109], ["Ga", 0.3333, 0.1667, 0.109], ["Ga", 0.5, 0.5, 0.109], ["Ga", 0.6667, 0.8333, 0.109], ["Ga", 0.5, 0.0, 0.109], ["Ga", 0.6667, 0.3333, 0.109], ["Ga", 0.8333, 0.6667, 0.109], ["Ga", 0.8333, 0.1667, 0.109], ["N", 0.1667, 0.6667, 0.1224], ["N", 0.3333, 1.0, 0.1224], ["N", 0.1667, 0.1667, 0.1224], ["N", 0.3333, 0.5, 0.1224], ["N", 0.5, 0.8333, 0.1224], ["N", 0.5, 0.3333, 0.1224], ["N", 0.6667, 0.6667, 0.1224], ["N", 0.8333, 1.0, 0.1224], ["N", 0.6667, 0.1667, 0.1224], ["N", 0.8333, 0.5, 0.1224], ["N", 0.0, 0.8333, 0.1224], ["N", 1.0, 0.3333, 0.1224], ["Ga", 0.1667, 0.6667, 0.1635], ["Ga", 0.3333, 1.0, 0.1635], ["Ga", 0.1667, 0.1667, 0.1635], ["Ga", 0.3333, 0.5, 0.1635], ["Ga", 0.5, 0.8333, 0.1635], ["Ga", 0.5, 0.3333, 0.1635], ["Ga", 0.6667, 0.6667, 0.1635], ["Ga", 0.8333, 1.0, 0.1635], ["Ga", 0.6667, 0.1667, 0.1635], ["Ga", 0.8333, 0.5, 0.1635], ["Ga", 0.0, 0.8333, 0.1635], ["Ga", 1.0, 0.3333, 0.1635], ["N", 0.0, 0.5, 0.1769], ["N", 0.1667, 0.8333, 0.1769], ["N", 0.0, 0.0, 0.1769], ["N", 0.1667, 0.3333, 0.1769], ["N", 0.3333, 0.6667, 0.1769], ["N", 0.3333, 0.1667, 0.1769], ["N", 0.5, 0.5, 0.1769], ["N", 0.6667, 0.8333, 0.1769], ["N", 0.5, 0.0, 0.1769], ["N", 0.6667, 0.3333, 0.1769], ["N", 0.8333, 0.6667, 0.1769], ["N", 0.8333, 0.1667, 0.1769], ["Ga", 0.0, 0.5, 0.218], ["Ga", 0.1667, 0.8333, 0.218], ["Ga", 0.0, 0.0, 0.218], ["Ga", 0.1667, 0.3333, 0.218], ["Ga", 0.3333, 0.6667, 0.218], ["Ga", 0.3333, 0.1667, 0.218], ["Ga", 0.5, 0.5, 0.218], ["Ga", 0.6667, 0.8333, 0.218], ["Ga", 0.5, 0.0, 0.218], ["Ga", 0.6667, 0.3333, 0.218], ["Ga", 0.8333, 0.6667, 0.218], ["Ga", 0.8333, 0.1667, 0.218], ["N", 0.1667, 0.6667, 0.2314], ["N", 0.3333, 1.0, 0.2314], ["N", 0.1667, 0.1667, 0.2314], ["N", 0.3333, 0.5, 0.2314], ["N", 0.5, 0.8333, 0.2314], ["N", 0.5, 0.3333, 0.2314], ["N", 0.6667, 0.6667, 0.2314], ["N", 0.8333, 1.0, 0.2314], ["N", 0.6667, 0.1667, 0.2314], ["N", 0.8333, 0.5, 0.2314], ["N", 0.0, 0.8333, 0.2314], ["N", 1.0, 0.3333, 0.2314], ["H", 0.3333, 1.0, 0.2528], ["H", 0.1667, 0.1667, 0.2528], ["H", 0.3333, 0.5, 0.2528], ["H", 0.5, 0.8333, 0.2528], ["H", 0.6667, 0.6667, 0.2528], ["H", 0.6667, 0.1667, 0.2528], ["H", 0.8333, 0.5, 0.2528], ["H", 0.0, 0.8333, 0.2528], ["H", 1.0, 0.3333, 0.2528], ["O", 0.7611, 0.0842, 0.6243], ["O", 0.5244, 0.6539, 0.6704], ["O", 0.2547, 0.8388, 0.6872], ["Si", 0.2354, 0.8258, 0.7212], ["O", 0.071, 0.3908, 0.9135], ["O", 0.4523, 0.8412, 0.9402], ["Si", 0.5226, 0.3532, 0.6349], ["Si", 0.508, 0.241, 0.9441], ["O", 0.7027, 0.1846, 0.6689], ["Si", 0.0982, 0.2076, 0.6473], ["Si", 0.7771, 0.4026, 0.7268], ["O", 0.9562, 0.0602, 0.8978], ["Ho", 0.1352, 0.1353, 0.9261], ["Ho", 0.9127, 0.9534, 0.7403], ["O", 0.1387, 0.311, 0.9595], ["O", 0.6146, 0.0049, 0.7585], ["O", 0.0589, 0.96, 0.8079], ["Si", 0.6432, 0.6781, 0.9455], ["Si", 0.6155, 0.8886, 0.7793], ["Si", 0.0283, 0.6613, 0.8164], ["O", 0.3843, 0.2001, 0.6278], ["O", 0.6341, 0.953, 0.811], ["O", 0.2585, 0.9716, 0.7345], ["Ho", 0.7803, 0.4043, 0.8388], ["O", 0.8676, 0.6335, 0.8192], ["Si", 0.3336, 0.0812, 0.8747], ["O", 0.2836, 0.586, 0.9516], ["O", 0.6345, 0.3991, 0.7182], ["O", 0.002, 0.4859, 0.6294], ["O", 0.0431, 0.6652, 0.8923], ["O", 0.6611, 0.3518, 0.6221], ["Si", 0.0507, 0.2423, 0.8328], ["O", 0.4767, 0.6591, 0.7237], ["Ho", 0.1684, 0.3084, 0.7674], ["O", 0.703, 0.2101, 0.7961], ["O", 0.8186, 0.971, 0.703], ["O", 0.4956, 0.1677, 0.7597], ["O", 0.3765, 0.7032, 0.6301], ["O", 0.9843, 0.1744, 0.7419], ["O", 0.5912, 0.9108, 0.6616], ["O", 0.502, 0.4774, 0.6236], ["O", 0.4798, 0.0835, 0.9379], ["O", 0.5756, 0.5349, 0.9638], ["O", 0.0133, 0.4679, 0.962], ["O", 0.1543, 0.8058, 0.8291], ["Si", 0.5738, 0.0069, 0.9391], ["Si", 0.7453, 0.1158, 0.818], ["Ho", 0.1223, 0.5392, 0.8761], ["O", 0.196, 0.1804, 0.6674], ["O", 0.823, 0.9076, 0.8491], ["O", 0.6428, 0.0424, 0.9716], ["Si", 0.9631, 0.9911, 0.8672], ["O", 0.268, 0.9198, 0.886], ["Ho", 0.8694, 0.1904, 0.7064], ["O", 0.8465, 0.5168, 0.751], ["O", 0.9291, 0.7843, 0.7609], ["O", 0.6925, 0.0537, 0.9168], ["O", 0.9666, 0.1883, 0.6663], ["O", 0.2692, 0.1537, 0.8948], ["O", 0.8575, 0.6823, 0.6272], ["O", 0.7348, 0.1746, 0.8477], ["Si", 0.5274, 0.7561, 0.6462], ["Si", 0.3992, 0.6902, 0.9252], ["O", 0.0201, 0.3221, 0.8583], ["O", 0.2955, 0.9939, 0.7896], ["Si", 0.1218, 0.4399, 0.945], ["O", 0.5862, 0.3923, 0.6665], ["O", 0.4168, 0.4209, 0.7011], ["O", 0.0797, 0.8858, 0.9234], ["O", 0.6597, 0.7933, 0.6257], ["Ho", 0.2645, 0.0367, 0.6657], ["O", 0.5289, 0.6601, 0.9223], ["Si", 0.4129, 0.5643, 0.6956], ["O", 0.1709, 0.335, 0.8114], ["Si", 0.5019, 0.3382, 0.697], ["O", 0.0123, 0.0647, 0.6258], ["O", 0.6242, 0.4215, 0.8606], ["O", 0.2952, 0.073, 0.8416], ["Si", 0.6113, 0.3234, 0.8865], ["O", 0.075, 0.7086, 0.7282], ["O", 0.4763, 0.7406, 0.7757], ["Ho", 0.8488, 0.8191, 0.8101], ["O", 0.172, 0.3438, 0.6276], ["O", 0.2517, 0.5167, 0.7545], ["O", 0.6747, 0.8119, 0.9642], ["O", 0.7546, 0.8782, 0.7738], ["O", 0.7438, 0.2516, 0.7407], ["Si", 0.3236, 0.0817, 0.7607], ["O", 0.5016, 0.1605, 0.8781], ["Si", 0.6361, 0.0628, 0.646], ["Si", 0.6316, 0.1564, 0.7647], ["O", 0.8011, 0.7212, 0.9342], ["O", 0.9814, 0.6361, 0.6687], ["O", 0.0602, 0.6578, 0.7832], ["O", 0.3375, 0.7828, 0.7366], ["O", 0.6392, 0.3095, 0.9652], ["O", 0.9939, 0.9695, 0.962], ["O", 0.3559, 0.208, 0.9588], ["Si", 0.9567, 0.819, 0.9466], ["O", 0.2616, 0.1836, 0.7595], ["O", 0.7721, 0.3488, 0.8873], ["O", 0.3169, 0.6553, 0.8969], ["O", 0.9845, 0.7277, 0.9704], ["O", 0.0003, 0.8846, 0.6663], ["O", 0.015, 0.5334, 0.8351], ["Si", 0.1018, 0.8276, 0.8917], ["O", 0.4988, 0.0304, 0.6279], ["O", 0.4143, 0.1737, 0.6947], ["O", 0.0205, 0.8823, 0.8718], ["O", 0.9061, 0.1562, 0.8126], ["O", 0.0734, 0.1275, 0.8495], ["O", 0.5536, 0.3418, 0.917], ["Ho", 0.182, 0.6404, 0.6602], ["Si", 0.2002, 0.9636, 0.8174], ["Si", 0.3766, 0.6682, 0.7479], ["O", 0.2642, 0.5456, 0.6865], ["Ho", 0.8406, 0.9491, 0.6589], ["O", 0.1443, 0.8232, 0.6306], ["Si", 0.9793, 0.6724, 0.756], ["Ho", 0.8442, 0.1964, 0.8886], ["O", 0.8735, 0.4049, 0.7013], ["Si", 0.9898, 0.7565, 0.6484], ["Ho", 0.8192, 0.4193, 0.6572]]}, "definitions": "The barrier for holes is the channel's valence edge less the insulator's, and that for electrons is the insulator's conduction edge less the channel's. By our own rule, the glass's valence edge passes over one filled level for every 20 anions, which in oxides usually puts it 0.2 to 0.7 eV under the highest, and with nitrogen can put it further. Its conduction edge passes over up to as many empty levels that are spread over fewer than ten atoms.", "run_times": ["r²SCAN and HSE06 on the channel's crystal in our DFT code (4 atoms): 11 s on 16 vCPUs (Intel Xeon).", "melt, quench and vibrations of the glass with PET-MAD, 6 runs (114 atoms): 1,840 to 2,635 s each on 4 vCPUs (AMD EPYC).", "r²SCAN relaxation of the glass in our DFT code, 6 runs (114 atoms): 258 to 457 s each on 16 vCPUs (Intel Xeon).", "levels of the glass in our DFT code, once with HSE06 and twice with dielectric-dependent PBE0, 6 runs (114 atoms): 359 to 662 s each on 16 vCPUs (Intel Xeon).", "melt and quench of the insulator on the channel with PET-MAD, 10 runs (291 atoms): 705 to 2,566 s each on 16 vCPUs (AMD EPYC, Intel Xeon).", "r²SCAN relaxation of the stack in our DFT code, 10 runs (381 atoms): 443 to 1,013 s each on 16 vCPUs (Intel Xeon)."]}